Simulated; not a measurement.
{"formula": "Nd2Co(SO4)2(TeO3)2", "space_group": "P-1", "property": "relaxed structure and formation energy", "method": {"name": "r²SCAN+U (U = 2.3 eV on Co)", "program": "our DFT code", "known_error": "On oxides and halides with a U in our tests, it missed measured formation enthalpies by 0.03 eV per atom and volumes by 1% on average. Its competing phases and elements may have used any of our builds. Put on one zero, their energies agreed within 0.13 meV per atom in nine of ten, but about one magnetic run in fifty ended in another state."}, "notes": ["A learned potential took the relaxation's first steps, and DFT finished it. No distortion of lower symmetry was looked for, except any that an order of spins or orbitals brings, so the crystal may be unstable against one.", "The values with spin–orbit coupling rest on a further run, with no atom moved and the spins started along c. All the others leave it out.", "The hull is built from a list of measured and predicted phases of these elements, in the same method. Most of those were relaxed by a learned potential and then loosely by DFT, which in a few left the potential's cell as it was.", "The energies of the metals with a U, and of O₂, F₂ and Cl₂, each have a shift that is fitted to measured formation enthalpies.", "A label such as O1 counts that element's sites, in the structure's order.", "Our list of phases has no other structure of this formula, so none was compared.", "Nd is calculated as trivalent, with its 4f electrons held in the core, so their moment and levels are left out. Its PAW file is pslibrary's, regenerated with an added f projector that was set by agreement with VASP.", "Holding 4f in the core leaves false steps in formation energy from one lanthanide to the next. In our tests against measurement, and relative to La₂O₃, the sesquioxides in plain r²SCAN are bound too weakly by 0.4 eV for each Pr, 0.25 for Nd and 0.1 for Sm, and too strongly by up to 0.1 for Tb to Er and 0.2 for Tm. Gd's and Lu's, with 4f in the valence, are 0.15 and 0.2 too weak on that scale. The steps are smaller in alloys. The energy above the hull mostly cancels these steps. A frozen 4f shell overstates the lanthanides' contraction. In our r²SCAN tests against measured cells, insulators' volumes were typically 2% too large with Pr or Nd and 1 to 2% too small with Dy to Tm, against 0.5% too large with Y, La or Lu.", "In our tests on oxides, the gap in r²SCAN with a U missed measured ones by 0.5 eV on average, and was about as often too wide as too narrow.", "Its values with spin–orbit coupling are our DFT code's without it, plus the changes that VASP finds in r²SCAN+U, since our DFT code can't add it with our PAW files that hold 4f electrons in the core.", "r²SCAN+U can choose the wrong magnetic order, or give one to a crystal that really has none."], "caution": "Some of these results are doubtful; see the notes after them.", "values": {"formation_energy_eV_per_atom": -2.121, "energy_above_hull_meV_per_atom": 0, "band_gap_eV": 3.62, "gap_is_direct": false, "least_direct_gap_eV": 3.72, "density_g_per_cm3": 4.85, "volume_Å3_per_atom": 14.52, "magnetic_order_without_4f_moments": "ferromagnetic", "kind_of_order_is_decided_in_this_method": false, "net_moment_without_4f_moments_μB_per_formula_unit": 3.0, "formation_energy_with_spin_orbit_eV_per_atom": -2.115, "band_gap_with_spin_orbit_eV": 3.6, "dimensions_of_bonding": 3, "is_polar": false, "nearest_neighbours_Å": {"S–O": 1.47, "Te–O": 1.88, "Co–O": 2.07, "Nd–O": 2.38}, "neighbours": {"Nd": "8 O at 2.38 to 2.59 Å", "Co": "6 O (2 at 2.07 and 4 at 2.10 Å) [CoO₆ octahedron, angles 87 to 93°]", "Te": "3 O (2 at 1.88 and 1 at 1.90 Å) [TeO₃ trigonal pyramid]", "S": "4 O (3 at 1.47 and 1 at 1.51 Å)", "O1 and O7": "1 S at 1.47 Å and 1 Nd at 2.43 to 2.52 Å", "O2": "1 S at 1.47 Å and 1 Co at 2.10 Å (S–O–Co 138°)", "O3": "1 S at 1.51 Å and 2 Nd at 2.50 and 2.59 Å", "O4 and O6": "1 Te at 1.88 to 1.90 Å, 1 Co at 2.07 to 2.10 Å (Te–O–Co 107 to 120°) and 1 Nd at 2.38 to 2.56 Å", "O5": "1 Te at 1.88 Å and 2 Nd at 2.41 and 2.44 Å"}, "shortest_distances_of_other_pairs_Å": {"Nd–Co": 3.5, "Nd–Nd": 3.97}, "lowest_mixture_of_other_formulas": [{"formula": "Nd2(SO4)3", "space_group": "C2/c", "share_of_atoms": 0.455, "formation_energy_eV_per_atom": -2.413, "structure_is_from": "the Materials Project"}, {"formula": "Co2Te3O8", "space_group": "C2/c", "share_of_atoms": 0.309, "formation_energy_eV_per_atom": -1.256, "structure_is_from": "the Materials Project"}, {"formula": "Nd2O2(SO4)", "space_group": "C2/c", "share_of_atoms": 0.134, "formation_energy_eV_per_atom": -3.005, "structure_is_by_analogy": true}, {"formula": "Nd2Te4O11", "space_group": "C2/c", "share_of_atoms": 0.101, "formation_energy_eV_per_atom": -2.056, "structure_is_from": "the Materials Project"}], "energy_above_that_mixture_meV_per_atom": -23}, "structure": {"cell": {"a": 5.381, "b": 7.978, "c": 8.253, "alpha": 64.88, "beta": 72.52, "gamma": 86.88}, "sites": [["Nd", "2i", 0.092, 0.2499, 0.518], ["Co", "1a", 0, 0, 0], ["Te", "2i", 0.4777, 0.7347, 0.1542], ["S", "2i", 0.2162, 0.7519, 0.7537], ["O", "2i", 0.0662, 0.5959, 0.7656], ["O", "2i", 0.1183, 0.7806, 0.9257], ["O", "2i", 0.179, 0.919, 0.5883], ["O", "2i", 0.2519, 0.9241, 0.1616], ["O", "2i", 0.2554, 0.5694, 0.3897], ["O", "2i", 0.2824, 0.1891, 0.7606], ["O", "2i", 0.4958, 0.7206, 0.7201]], "relaxed_in": "r²SCAN+U (U = 2.3 eV on Co)", "before_relaxation": {"source": "a calculated one from the Materials Project", "space_group": "P-1", "cell": {"a": 5.417, "b": 8.087, "c": 8.342, "alpha": 64.36, "beta": 72.74, "gamma": 86.44}, "sites": [["Nd", "2i", 0.0934, 0.2509, 0.516], ["Co", "1a", 0, 0, 0], ["Te", "2i", 0.4783, 0.7348, 0.1555], ["S", "2i", 0.2189, 0.7526, 0.7541], ["O", "2i", 0.0737, 0.5973, 0.7629], ["O", "2i", 0.1194, 0.7784, 0.926], ["O", "2i", 0.1785, 0.92, 0.5893], ["O", "2i", 0.2483, 0.9239, 0.1614], ["O", "2i", 0.2523, 0.5686, 0.3901], ["O", "2i", 0.2809, 0.1888, 0.7593], ["O", "2i", 0.4989, 0.721, 0.7219]]}}, "notes_on_the_results": {"notes": ["Another state ties with parallel spins, which are shown by convention.", "Through its 8 O, Nd shares edges with 2 Nd, 1 Co, 1 Te and 1 S, and corners with 2 Te and 2 S. Through its 6 O, Co shares edges with 2 Nd, and corners with 4 Te and 2 S. Through its 3 O, Te shares an edge with 1 Nd, and corners with 2 Nd and 2 Co. Through its 4 O, S shares an edge with 1 Nd, and corners with 2 Nd and 1 Co.", "The formation energy is relative to double hcp Nd, Co's fitted energy, trigonal Te, orthorhombic S₈ and O₂'s fitted energy.", "The relaxed crystal is itself among the listed phases, one from the Materials Project, and the Materials Project or the COD lists a sample in its space group.", "The magnetic order is undecided, since the lowest states are too close to rank with confidence.", "The gap depends on the order: in r²SCAN+U and on the same k-points, another state, with opposed spins and no net moment, has a gap that is 0.10 eV wider.", "Occupations of the d shells' natural orbitals, out of 1 for each spin, with U = 2.3 eV on Co: Co, majority 1.00 × 3, 0.99 × 2 and minority 0.99 × 2, 0.13, 0.09, 0.04.", "The electrons with a U may settle in several states, and this is the lowest that a search found in this cell.", "The band gap is indirect, from the zone-boundary point k = (0.5, 0, 0.5) to Γ. Both edges of the gap belong to the minority spin. The least direct gap within one spin lies at the zone-boundary point k = (0.5, 0, 0.5). Here k is in the reciprocal axes of the conventional cell.", "In VASP's r²SCAN+U, the gap with spin–orbit coupling is 3.40 eV, against 3.41 eV without it. VASP's runs for spin–orbit coupling didn't start from its filling of the orbitals, and with a U they may have ended in others."]}, "run_times": {"relaxation_and_ground_state": ["The learned potential PET-OMat, first guess at the structure, which DFT may not use (21 atoms): 15 s on 4 vCPUs (AMD EPYC).", "Our DFT code, r²SCAN+U single point, 20 runs (spin-polarised): from 9 s (21 atoms, 36 k-points, light settings) to 86 s (42 atoms, 80 k-points) on 16 vCPUs, summing to 9.5 min.", "Our DFT code, r²SCAN+U single point (21 atoms, 36 k-points, light settings): 17 s on 4 vCPUs (AMD EPYC).", "Our DFT code, r²SCAN+U search for the lowest filling of the orbitals, 2 runs (21 atoms, 12 k-points, spin-polarised, light settings): 29 s to 3.9 min each on 4 vCPUs (AMD EPYC).", "Our DFT code, r²SCAN+U relaxation (21 atoms, 36 k-points, spin-polarised, 6 steps): 36 s on 16 vCPUs (AMD EPYC).", "Our DFT code, r²SCAN+U single point with band energies, 2 runs (21 atoms, 160 k-points, spin-polarised): 42 s (bands at 53 k-points) and 70 s (bands at 151 k-points) on 16 vCPUs (AMD EPYC)."]}}